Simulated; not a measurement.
{"formula": "Na2Ba3PaS6", "space_group": "C2/m", "property": "orbital make-up of the electronic states", "method": {"name": "r²SCAN+rVV10, with Löwdin's projections of the states", "program": "our DFT code", "known_error": "In our tests on 61 crystals, our DFT code and VASP agreed within 0.05 eV on a centre and 1 point on a share nine times in ten, but another choice of orbitals often changes a share by 10 to 60% of itself, and typically moves a centre by 0.1 eV, or by 0.3 for an early metal's d and 0.7 for a metal's p."}, "notes": ["Our DFT code projects the states on free atoms' orbitals, made orthogonal by Löwdin's method, and our own script averages over energy, so counts and shares are approximate.", "A shell's centre is the mean energy of the middle 80% of its filled states, over all its element's atoms, and its marks are the means around their 10% and 90% points. Its count includes its share of the bonds, so a formally empty shell has one too.", "Energies are from the valence-band top, and states are counted down to −12 eV, or −17 for Ba 5p, Pa 6d and S 3p. A shell may have gaps between its marks, so its centre is a mean and needn't be a level. Weight in a distant band can pull a mark far out, and the centre too.", "In reality the 5f states of Pa are much changed by spin–orbit coupling and by correlation, which are left out, so their figures are only a rough guide.", "The shares of the highest filled and the lowest empty state are means over any states that are degenerate with them. Those within 0.3 eV can differ, since a flatter band nearby can outweigh that state.", "The rest of the states lies in shells that aren't named, such as most elements' outer s, or in no orbital, as between the atoms. Most metals' empty p shells aren't projected on, so their neighbours' counts and shares take in part of that weight.", "The empty d shell of Ba is projected on for the shares, and not for the counts.", "The d shells of Ba and Pa are wide enough to take in part of the neighbours' states, so their weight in the filled states can be too high.", "These states are calculated without spin–orbit coupling, which would split Ba 5p.", "The remaining notes are on the crystal's structure and ground state.", "Few compounds of Pa have been made, so a missing competing phase is likelier than usual.", "A partly filled 5f shell has several states in r²SCAN, and a calculation can end in one that is up to 0.1 eV per atom above the lowest, with another gap and another ranking of the magnetic orders.", "r²SCAN puts the filled 5f levels of protactinium too high and the empty ones too low, so the real gap may be much wider than r²SCAN's.", "With spin–orbit coupling a gap in r²SCAN+rVV10 is usually too narrow, so it needn't be nearer the real one than the gap without.", "r²SCAN+rVV10 can choose the wrong magnetic order, or give one to a crystal that really has none."], "caution": "The crystal's structure or ground state is in some doubt; see the notes after the results.", "structure": {"cell": {"a": 7.455, "b": 12.897, "c": 7.372, "beta": 109.26}, "sites": [["Na", "4g", 0, 0.165, 0], ["Ba", "2c", 0, 0, 0.5], ["Ba", "4h", 0, 0.3258, 0.5], ["Pa", "2b", 0, 0.5, 0], ["S", "4i", 0.2696, 0, 0.2299], ["S", "8j", 0.2298, 0.345, 0.2222]], "relaxed_in": "r²SCAN+rVV10", "starting_structure": "a calculated one from the Alexandria database"}, "values": {"filled_shells": {"Ba 5p": {"electrons_per_atom": 6.0, "centre_eV": -13.69, "lower_mark_eV": -14.4, "upper_mark_eV": -12.2}, "Pa 6d": {"electrons_per_atom": 2.4, "centre_eV": null, "lower_mark_eV": null, "upper_mark_eV": -3.1}, "Pa 5f": {"electrons_per_atom": 1.8, "centre_eV": -1.17, "lower_mark_eV": -3.1, "upper_mark_eV": 0.0}, "S 3p": {"electrons_per_atom": 5.1, "centre_eV": -3.1, "lower_mark_eV": -4.1, "upper_mark_eV": -2.4}}, "shares_within_0.3_eV_of_the_valence_band_top_percent": {"Pa 5f": 98, "Ba 5d": 1}, "shares_within_0.3_eV_of_the_conduction_band_bottom_percent": {"Ba 5d": 59, "Pa 6d": 19, "Pa 5f": 13, "S 3p": 4, "the rest": 5}, "shares_of_the_highest_filled_state_percent": {"Pa 5f": 99}, "shares_of_the_lowest_empty_state_percent": {"Ba 5d": 66, "Pa 6d": 25, "S 3p": 3, "the rest": 5}, "other_spins_edge_below_the_valence_band_top_eV": 2.15, "other_spins_edge_above_the_conduction_band_bottom_eV": 0.09, "top_and_bottom_have_opposite_spins": false}, "ground_state": {"method": "r²SCAN+rVV10", "program": "our DFT code", "energy_above_hull_meV_per_atom": 50, "magnetic_order": "ferromagnetic", "kind_of_order_is_decided_in_this_method": false}, "notes_on_the_results": {"notes": ["Part of Pa 6d lies far down, among the s bands, which pull its lower mark down to −13.1 eV, and can pull its centre too, which comes out at −5.26 eV, so neither is given as a value.", "The highest energy at which Ba 5p holds most of the states is −13.45 eV, and the next band begins 0.20 eV above that.", "The remaining notes are on the crystal's structure and ground state.", "The ground state's moments on protactinium are the spins alone, without the orbital moments that spin–orbit coupling brings. The real moments on protactinium, and their order, may be quite different, or they may vanish.", "The magnetic order is undecided, since the lowest states are too close to rank with confidence. The spins lie 7.4 Å or more apart and hardly couple, so they would be paramagnetic at all but the lowest temperatures.", "The gap depends on the order: in r²SCAN+rVV10 and on the same k-points, another state, with opposed spins and no net moment, has a gap that is 0.06 eV wider."]}, "run_times": {"this_property": ["Our DFT code, r²SCAN+rVV10 single point with density of states, 2 runs (12 atoms, 5×5×5 k-mesh, 648-point k-mesh for the density of states, spin-polarised): 2.2 to 2.5 min each on 16 vCPUs (Intel Xeon).", "Of these, the runs added for the analysis of the shells (methods run: r²SCAN+rVV10) used 36 vCPU-minutes.", "Of these, the runs added for the analysis of the band edges (methods run: r²SCAN+rVV10) used 39 vCPU-minutes.", "A calculation may also rest on runs that weren't added for it."]}}